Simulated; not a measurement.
{"formula": "LiCaCoF6", "space_group": "C2/c", "property": "magnetic ground state among collinear orders", "method": {"name": "r²SCAN+U (U = 2.3 eV on Co)", "program": "dft", "known_error": "On oxides and halides with a U in our tests, it told rightly whether a magnet has a net moment or is an antiferromagnet in 158 of 184, missed measured ordered moments by 0.3 μB on average, and gave an order to 10 of 11 that really have none. Its competing phases and elements may have used any of our builds. Put on one zero, their energies agreed within 0.13 meV per atom in nine of ten, but about one magnetic run in fifty ended in another state."}, "notes": ["The moments are spins alone, and a site's is that within a sphere whose radius is about 0.4 of its atom's shortest bond.", "A label such as F2 counts that element's sites, in the structure's order.", "In our tests on five chlorides and bromides, the gap in r²SCAN with a U was up to 1.5 eV too narrow. We have tested no fluoride, whose gap may be several eV too narrow.", "With a U, an order of the d orbitals can distort a crystal far more than it really does."], "caution": "Some of these results are doubtful; see the notes after them.", "values": {"magnetic_order": "antiferromagnetic", "kind_of_order_is_decided_in_this_method": false, "net_moment_μB_per_formula_unit": 0.0, "site_moments_μB": {"Co": [3.16, -3.16], "F2": [0.11, -0.11], "F3": [0.09, -0.09], "F1": [0.11, -0.11]}}, "structure": {"cell": {"a": 5.115, "b": 8.706, "c": 9.84, "beta": 90.2}, "sites": [["Li", "4e", 0, 0.3306, 0.25], ["Ca", "4a", 0, 0, 0], ["Co", "4e", 0, 0.6668, 0.25], ["F", "8f", 0.1446, 0.493, 0.8599], ["F", "8f", 0.1697, 0.1849, 0.8611], ["F", "8f", 0.1872, 0.1744, 0.3602]], "relaxed_in": "r²SCAN+U (U = 2.3 eV on Co)", "starting_structure": "a calculated one from the Materials Project"}, "ground_state": {"method": "r²SCAN+U", "program": "dft", "energy_above_hull_meV_per_atom": 7}, "notes_on_the_results": {"notes": ["The lowest orders that were compared lie within 1 meV per magnetic atom of each other, so in this method the crystal would order only below about 10 K, if at all, unless other pairs of spins couple more strongly.", "In a separate calculation of its elastic constants at 0 K, a strain lowered the structure's energy, so it came out mechanically unstable. These values are for it undistorted.", "The crystal's relaxation began in space group P-31c with 18 atoms in the primitive cell, and didn't keep that symmetry.", "The magnetic order is undecided, since the lowest states are too close to rank with confidence. One of them has a net moment of 4.0 μB per formula unit, and the values are for another. Spins are parallel out to 5.11 Å, and opposed in all of the Co–Co pairs at 5.72 Å and in all at 5.74 Å. The spins form alternating (001) layers, 4.9 Å apart.", "This is the lowest state found from six collinear starts. With the two compared states relaxed and with the full k-points, this state lies 0.3 meV per Co below parallel spins. The gap depends on the order: in r²SCAN+U and on the same k-points, another state, with a net moment of 4.0 μB per formula unit, has a gap that is 0.06 eV narrower.", "The electrons with a U may settle in several states, and this is the lowest that a search found in this cell. The orbitals with a U have less symmetry than the starting structure, and the atoms were free to follow."]}}